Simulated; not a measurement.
{"formula": "Pt2AlCrO8", "space_group": "Immm", "property": "magnetic ordering temperature, exchange couplings and magnons", "method": {"name": "r²SCAN linear response, with a classical Monte Carlo", "program": "The DFT code and UppASD 6.0.2"}, "notes": ["These values belong to the calculated collinear order, which may well not be the real one, and another order would have others.", "The spins are turned slightly, with all the electrons free to relax, and the energy is mapped on E = −Σ J e·e over pairs of unit vectors, so a positive J favours parallel spins.", "The Curie–Weiss temperature is much rougher than an ordering temperature, and can have the wrong sign where couplings compete.", "A coupling's neighbours are the number of such pairs that an atom of its first site has, on average.", "The values leave out spin–orbit coupling.", "The remaining notes are on the crystal's structure and ground state.", "Without a U, r²SCAN can turn an insulating oxide or halide with moments into a metal.", "r²SCAN can give a metal moments that are too large, or that the real one lacks, and can choose the wrong order."], "caution": "Some of these results are doubtful; see the notes after them.", "values": {"curie_temperature_K": 72, "mean_field_temperature_K": 123, "curie_weiss_temperature_K": 123, "model_keeps_the_order": true, "magnon_bandwidth_meV": 93, "spin_wave_stiffness_meV_Å2": 174, "exchange_stiffness_pJ_per_m": 0.72, "mean_spins_with_what_they_induce_μB": {"Cr": 1.23}, "chief_couplings": [{"pair": "Cr–Cr", "distance_Å": 5.38, "neighbours": 8, "J_meV": 1.6}, {"pair": "Cr–Cr", "distance_Å": 6.04, "neighbours": 2, "J_meV": -1.2}, {"pair": "Cr–Cr", "distance_Å": 6.28, "neighbours": 2, "J_meV": 11.0}, {"pair": "Cr–Cr", "distance_Å": 6.33, "neighbours": 2, "J_meV": -0.5}, {"pair": "Cr–Cr", "distance_Å": 8.71, "neighbours": 4, "J_meV": -0.26}, {"pair": "Cr–Cr", "distance_Å": 8.75, "neighbours": 4, "J_meV": 0.7}]}, "structure": {"cell": {"a": 6.036, "b": 6.28, "c": 6.328}, "sites": [["Pt", "4e", 0.2486, 0, 0], ["Al", "2c", 0.5, 0.5, 0], ["Cr", "2d", 0.5, 0, 0.5], ["O", "4i", 0, 0, 0.2017], ["O", "4j", 0.5, 0, 0.2013], ["O", "8n", 0.2505, 0.3131, 0]], "relaxed_in": "r²SCAN", "starting_structure": "a calculated one, made by putting other elements into a structure from the Materials Project or the Crystallography Open Database and relaxing it with the learned potential PET-OMat"}, "ground_state": {"method": "r²SCAN", "program": "dft", "energy_above_hull_meV_per_atom": 18, "magnetic_order": "ferromagnetic", "kind_of_order_is_decided_in_this_method": false}, "notes_on_the_results": {"notes": ["An oxide or a halide without a gap is often a false metal, whose couplings can be far from the real crystal's.", "In this calculation it is a metal. The moment on Pt (0.12 μB) counts as induced, and not as a spin. Induced moments are by Hirshfeld's partitioning.", "All of one atom's couplings add up to: Cr +31.7 meV. The model fades them out between 12 and 24 Å, and each sum is of the faded ones, though the chief couplings are given whole.", "In the model this order is stable against every small turn, so no spiral, canting or other order lies lower.", "The magnons are from linear spin-wave theory without anisotropy. Their stiffness is the geometric mean of three principal values that run from 71 to 710 meV Å². The higher magnons would be broadened by the electrons' spin flips.", "The response is on a k-mesh of 729 points, with a smearing of 0.1 eV.", "A metal's distant couplings converge slowly. In our test on 142 metals of up to 16 atoms, by the force theorem, a k-mesh 1.5 times as fine, with the couplings faded out by 36 Å, changed the mean-field temperature by a median 1%. It changed those stiffnesses and magnon speeds that we would give as values by a median 3%, and one in ten by over 14%, and it reversed the order's stability against small turns in 9 of the metals.", "The remaining notes are on the crystal's structure and ground state.", "The magnetic order is undecided, since the lowest states are too close to rank with confidence."]}, "run_times": {"this_property": ["r²SCAN single point (12 atoms, 108 k-points, spin-polarised, light settings): 11 s on 4 vCPUs (AMD EPYC).", "r²SCAN single point with exchange couplings (12 atoms, 9×9×9 k-mesh, spin-polarised): 8.2 min on 4 vCPUs (Intel Xeon).", "UppASD, classical Heisenberg Monte Carlo temperature scan with the model's ground state and spin waves (1 spin and 249 couplings per cell, supercells of some thousands of spins): 3.3 min on 2 vCPUs (Intel Xeon).", "Together these used 40 vCPU-minutes."]}}